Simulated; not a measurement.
{"formula": "Ir2B3", "space_group": "C2/m", "property": "Bader charges", "method": {"name": "r²SCAN, with Bader's analysis of the density", "program": "our DFT code", "known_error": "In our tests on over 100 crystals, our DFT code's and VASP's mean charges of an element differed by 0.01 e in the median, and by about 0.3 e at most, in perchlorates, where our DFT code's match a calculation with all the electrons."}, "notes": ["Sites are numbered by element in the order of the structure's list, and are given only where an element's atoms differ by 0.05 e or more.", "A Bader charge is not an oxidation state: in a salt it's usually smaller, and in an alloy it also counts how the atoms share the space.", "Our own script averages the atoms' charges, and gives any maximum of the density on a bond between two like atoms of a non-metal or metalloid to those atoms.", "Electrons between the atoms, as in an electride, count as an atom's unless the density has a maximum there.", "The values leave out spin–orbit coupling."], "values": {"mean_charges_e": {"Ir": -0.44, "B": 0.29}, "charges_of_unlike_sites_e": {"B1": 0.47, "B2": 0.11, "B3": 0.3}, "mean_basin_volumes_Å3": {"Ir": 16.0, "B": 6.1}}, "structure": {"cell": {"a": 10.423, "b": 3.157, "c": 6.126, "beta": 90.39}, "sites": [["Ir", "4i", 0.1026, 0, 0.1456], ["Ir", "4i", 0.3591, 0, 0.2984], ["B", "4i", 0.1735, 0, 0.4748], ["B", "4i", 0.2628, 0, 0.9287], ["B", "4i", 0.442, 0, 0.6169]], "relaxed_in": "r²SCAN", "starting_structure": "a calculated one from the Materials Project"}, "ground_state": {"method": "r²SCAN", "program": "our DFT code", "energy_above_hull_meV_per_atom": 105, "magnetic_order": "none"}, "notes_on_the_results": {"notes": ["The remaining notes are on the crystal's structure and ground state.", "Another structure of this formula, one from Alexandria in space group P6_3/mmc, lies 41 meV per atom below the crystal."]}, "run_times": {"this_property": ["Our DFT code, r²SCAN single point with Bader charges (10 atoms, 864 k-points): 17 s on 16 vCPUs (AMD EPYC)."]}}